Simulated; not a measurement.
{"formula": "CoNiZn2", "space_group": "I4/mmm", "property": "magnetic moments under pressure", "method": {"name": "r²SCAN, from cells of slightly less and more volume with the shape and atoms relaxed, at 0 K", "program": "dft", "known_error": "In our tests of r²SCAN on three strongly magnetic metals, the net moment's fall with pressure was within 12% of the measured one in two of them, but three times too small in YFe₂, and in 29 crystals whose d ln m/d ln V was 1 or more, another meta-GGA found no magnetic order in half, and typically differed by a factor of two in the rest."}, "notes": ["The remaining notes are on the crystal's structure and ground state.", "r²SCAN puts the magnetic metals Cr, Fe and Co too low in energy beside many of their compounds, so one that has been made can seem unstable, most of all where that element is among its competing phases.", "r²SCAN can give a metal moments that are too large, or that the real one lacks, and can choose the wrong order."], "caution": "The crystal's structure or ground state is in some doubt; see the notes after the results.", "values": {"log_moment_slope_with_log_volume": 0.73, "hydrostatic_bulk_modulus_GPa": 152}, "structure": {"cell": {"a": 3.786, "c": 6.649}, "sites": [["Co", "2a", 0, 0, 0], ["Ni", "2b", 0, 0, 0.5], ["Zn", "4d", 0, 0.5, 0.25]], "relaxed_in": "r²SCAN", "starting_structure": "a calculated one from the Open Quantum Materials Database"}, "ground_state": {"method": "r²SCAN", "program": "dft", "energy_above_hull_meV_per_atom": 60, "magnetic_order": "antiferromagnetic"}, "notes_on_the_results": {"notes": ["With 2% less and more volume (steps of 0.02 in ln V), and the shape and atoms relaxed, in the same magnetic order, the pressure changes by +3.18 and −2.90 GPa, which is a bulk modulus of 152 GPa. Each 1% of volume changes a by 0.27% and c by 0.47%.", "The integral of the spin density's size, which is 0.51 μB per atom, changes by −1.48% when squeezed and by +1.43% when stretched, so d ln m/d ln V is 0.73.", "The remaining notes are on the crystal's structure and ground state.", "The crystal's relaxation began in space group Fm-3m with 4 atoms in the primitive cell, and didn't keep that symmetry.", "The pattern of the opposed spins is in doubt, since the order that was lowest in rougher runs seems to lack a change of structure by which the ground state gained."]}, "run_times": {"this_property": ["r²SCAN relaxation in a fixed cell, 7 runs (8 atoms, 968 k-points, spin-polarised, 1 step): 7 to 15 s each on 16 vCPUs, summing to 84 s."]}}